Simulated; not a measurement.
{"material": "amorphous Hf₅₃Zr₄₇ oxynitride with 25% N", "nominal_atomic_percent": {"Hf": 19.08, "N": 16.0, "O": 48.0, "Zr": 16.92}, "how_its_cells_were_made": "The learned potential PET-MAD-S 1.6 cooled 6 melts of about 100 atoms (starting temperature 4300 to 4500 K) at 95 to 290 K/ps, with its pressure corrected to DFT's, to 45% of their starting temperature, and then to 300 K in a few ps. VASP, in r²SCAN+rVV10 without spin, then relaxed each glass's atoms and volume at 0 K. Springs kept the hot anions from pairing. So fast a quench leaves more disorder than a real glass has, and the composition may really crystallise or unmix.", "cell": "Number 1 of 6. One cell's values scatter about the glass's.", "atoms_in_the_cell": {"Hf": 19, "N": 16, "O": 48, "Zr": 17}, "structure": {"method": "A learned potential's quench, last relaxed in r²SCAN+rVV10 by our DFT code.", "cubic_cell_side_angstrom": 10.809, "positions_angstrom": {"Hf": [[9.98, 0.43, 6.46], [9.55, 6.59, 10.2], [0.36, 1.58, 3.58], [7.46, 8.97, 7.49], [10.07, 4.96, 5.69], [6.33, 5.16, 4.76], [8.35, 0.23, 2.19], [1.42, 2.51, 6.33], [4.22, 9.93, 8.64], [6.63, 0.62, 10.04], [0.65, 0.67, 9.35], [6.5, 8.78, 1.01], [10.08, 3.64, 8.67], [3.39, 0.36, 1.6], [4.39, 2.2, 4.63], [2.55, 10.1, 5.15], [0.2, 6.1, 2.37], [6.0, 2.7, 1.62], [1.8, 3.58, 0.06]], "N": [[5.23, 7.07, 1.29], [6.18, 6.05, 6.51], [9.99, 10.55, 3.33], [10.31, 2.88, 5.06], [7.37, 9.37, 2.92], [1.01, 0.66, 5.48], [6.3, 3.11, 5.2], [3.77, 0.37, 3.79], [10.38, 7.66, 3.44], [5.1, 0.92, 8.51], [10.33, 1.79, 7.89], [2.57, 9.24, 1.15], [3.14, 4.39, 9.3], [4.24, 8.27, 4.44], [8.61, 4.68, 9.91], [0.37, 7.3, 8.96]], "O": [[3.06, 6.57, 6.6], [9.34, 5.48, 1.43], [0.29, 7.44, 0.83], [7.17, 6.57, 3.39], [0.18, 10.1, 0.09], [1.17, 8.71, 6.01], [3.57, 2.76, 6.46], [5.6, 8.51, 8.02], [3.08, 4.71, 1.12], [5.72, 4.42, 0.67], [5.16, 1.21, 0.57], [3.65, 9.58, 6.76], [10.64, 2.45, 10.45], [5.94, 6.09, 9.43], [10.65, 10.04, 8.05], [4.26, 2.82, 2.66], [2.31, 10.12, 9.22], [5.44, 0.63, 5.64], [3.02, 7.18, 9.6], [9.43, 2.13, 2.51], [2.22, 2.8, 4.31], [6.63, 8.82, 5.62], [0.89, 5.27, 4.27], [1.9, 8.91, 3.65], [1.5, 0.63, 2.26], [7.87, 10.26, 0.38], [0.6, 6.38, 6.52], [6.86, 1.32, 3.08], [6.07, 3.31, 8.16], [2.29, 6.51, 2.8], [8.57, 7.61, 8.52], [7.67, 2.07, 0.36], [2.07, 1.76, 8.21], [0.52, 4.91, 9.85], [8.39, 4.69, 4.61], [0.76, 4.18, 7.31], [9.09, 6.9, 5.83], [7.54, 3.88, 2.35], [8.85, 4.4, 7.26], [2.54, 1.73, 0.03], [8.21, 1.24, 5.77], [7.94, 7.38, 0.47], [0.71, 3.93, 1.86], [9.05, 9.38, 6.12], [7.57, 0.05, 8.18], [5.56, 9.68, 10.25], [4.34, 5.01, 4.17], [4.95, 9.72, 2.09]], "Zr": [[10.41, 8.05, 7.18], [1.8, 7.11, 4.94], [2.77, 4.42, 3.12], [0.5, 9.4, 2.2], [9.26, 3.46, 0.89], [7.07, 5.81, 1.52], [6.56, 1.68, 6.86], [8.61, 8.2, 4.29], [4.35, 5.77, 10.52], [3.7, 8.01, 2.4], [3.88, 2.64, 8.47], [7.03, 5.08, 8.17], [4.8, 7.62, 6.32], [1.52, 8.55, 10.24], [8.27, 2.73, 4.28], [1.84, 5.9, 8.28], [5.65, 9.97, 4.1]]}}, "density": {"method": "The volume that VASP's r²SCAN+rVV10 gave after the learned potential's quench.", "known_error": "It was 4% from the measured density (root mean square) in 45 oxide glasses and dense films.", "g_per_cm3": 7.8}, "thermal_conductivity": {"method": "Calculated by the harmonic theory of Allen and Feldman, in r²SCAN+rVV10 without spin, by our plane-wave PAW DFT code. That relaxed the cell's atoms again at its volume, to 0.003 eV/Å, and found its force constants by perturbation theory, at 500 eV and Γ. They were interpolated to 4×4×4 wavevectors, with the long-ranged forces of the Born charges. A mode's diffusivity sums its couplings to the others by the heat flux, and we gave that sum's delta function a Gaussian's standard deviation of 1.1 meV, which is four spacings of the lower half of the modes. The modes have Bose–Einstein statistics, and the structure is frozen at every temperature. Anharmonicity, the long free paths of sound waves, any electrons' heat and a film's interfaces are left out.", "known_error": "It usually reads low, and it failed its check on films. For about 55 bulk oxide glasses at room temperature, it gave a median 0.8 of the measured value, and 0.65 to 1.1 for eight in ten. About a quarter of those were measured as diffusivities, which we multiplied by our own heat capacities. For 19 oxide and nitride films the median was 0.8 too, but that range was 0.5 to 1.6, and it predicted the changes between one laboratory's films no better than assuming none. In–Zn and In–Ga–Zn oxides read 0.45 to 0.75, and no oxide of Hf or Zr could be checked. Other temperatures are nearly unchecked, and the cold values can be much lower still, as Si₃N₄'s was at 100 K.", "cautions": ["Some of these results are doubtful; see the notes after them."], "at_300_k_w_per_m_k": 0.86, "along_x_y_and_z_at_300_k_w_per_m_k": [0.871, 0.824, 0.883], "by_temperature_w_per_m_k": {"100 K": 0.42, "150 K": 0.585, "200 K": 0.708, "250 K": 0.796, "300 K": 0.86, "400 K": 0.938, "500 K": 0.982, "600 K": 1.01}, "notes_on_the_results": {"cautions": ["In this cell, some interpolated modes away from Γ are imaginary, and are left out."]}}, "dielectric_response": {"method": "Perturbation theory in r²SCAN+rVV10 by our DFT code, on a shifted 2×2×2 mesh, with the ions' part from the harmonic modes at Γ. One soft mode can dominate that part in a cell.", "known_error": "These weren't themselves checked against measurements. In 356 oxide cells both constants were a median 2% above those of a method in VASP, whose static constant erred by about 25% against measured oxides. That one was 1.6 to 1.8 times too high for five of nine films with much La or Zr, and only 0.4 to 0.6 of the four highest measured constants, those of Nb₂O₅, SrTa₂O₆, LaLuO₃ and a bismuth borate.", "electronic_dielectric_constant": 5.46, "static_dielectric_constant": 33.8, "mean_born_charges_e": {"Hf": 4.91, "N": -3.36, "O": -2.64, "Zr": 5.14}}, "notes_on_the_results": {"remarks": ["2 of the 6 melts showed Bragg peaks at first, and ended amorphous only when cooled again, faster."]}, "run_times": ["r²SCAN+rVV10 relaxation, perturbation theory with a field and Allen–Feldman sums in our DFT code (100 atoms): 754 s on 16 vCPUs (Intel Xeon)."]}